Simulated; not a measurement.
{"formula": "Au5Zn5Al", "space_group": "P-1", "property": "electric field gradients and quadrupole couplings", "method": {"name": "r²SCAN", "program": "dft", "known_error": "These runs use's own PAW data, which differ from the ground state's."}, "notes": ["The gradients are for atoms at rest. Vzz is the tensor's principal value of largest size. A coupling is the size of eQVzz/h, for the isotope's tabulated quadrupole moment Q (Stone, IAEA, INDC(NDS)-0833, 2021). A site's number counts its element's sites in the structure's order.", "Spin–orbit coupling is left out, which can move the gradients at and beside Au. In our tests it moved some heavy elements' by next to nothing, and Bi's in Bi₂Se₃ by over half."], "caution": "Some of these results are doubtful; see the notes after them.", "values": {"sites": {"Au1": {"Vzz_1e21_V_per_m2": 17.4, "asymmetry": 0.13, "Vzz_axis": "at 74° to its shortest bond (to Al)", "isotope": "197Au", "quadrupole_coupling_size_MHz": 230, "highest_NQR_line_MHz": 115}, "Au2": {"Vzz_1e21_V_per_m2": 15.2, "asymmetry": 0.81, "Vzz_axis": "at 84° to its shortest bond (to Zn)", "isotope": "197Au", "quadrupole_coupling_size_MHz": 201, "highest_NQR_line_MHz": 111}, "Au3": {"Vzz_1e21_V_per_m2": 13.3, "asymmetry": 0.07, "Vzz_axis": "at 88° to its shortest bond (to Zn)", "isotope": "197Au", "quadrupole_coupling_size_MHz": 176, "highest_NQR_line_MHz": 88.1}, "Zn1": {"Vzz_1e21_V_per_m2": 8.21, "asymmetry": 0.81, "isotope": "67Zn", "quadrupole_coupling_size_MHz": 24.2, "highest_NQR_line_MHz": 6.61}, "Zn2": {"Vzz_1e21_V_per_m2": -4.72, "asymmetry": 0.77, "isotope": "67Zn", "quadrupole_coupling_size_MHz": 13.9, "highest_NQR_line_MHz": 3.82}, "Zn3": {"Vzz_1e21_V_per_m2": -2.03, "asymmetry": 0.77, "isotope": "67Zn", "quadrupole_coupling_size_MHz": 5.99, "highest_NQR_line_MHz": 1.65}, "Al": {"Vzz_1e21_V_per_m2": -2.28, "asymmetry": 0.6, "isotope": "27Al", "quadrupole_coupling_size_MHz": 8.07, "highest_NQR_line_MHz": 2.28}}}, "structure": {"cell": {"a": 5.315, "b": 5.535, "c": 6.53, "alpha": 77.48, "beta": 83.84, "gamma": 74.18}, "sites": [["Au", "1a", 0, 0, 0], ["Au", "2i", 0.2205, 0.3695, 0.7264], ["Au", "2i", 0.3959, 0.8277, 0.655], ["Zn", "1e", 0.5, 0.5, 0], ["Zn", "2i", 0.1146, 0.1746, 0.3327], ["Zn", "2i", 0.2492, 0.6585, 0.3378], ["Al", "1d", 0.5, 0, 0]], "relaxed_in": "r²SCAN", "starting_structure": "a calculated one from the Alexandria database"}, "ground_state": {"method": "r²SCAN", "program": "dft", "energy_above_hull_meV_per_atom": 75, "magnetic_order": "none"}, "notes_on_the_results": {"notes": ["By Löwdin's projections in the DFT code, Au1's d orbitals hold 9.73 electrons, and dxy + dx²−y² − (dxz + dyz)/2 − dz² is −0.07, with z along the axis of Vzz; Au2's d orbitals hold 9.76 electrons, and dxy + dx²−y² − (dxz + dyz)/2 − dz² is −0.07, with z along the axis of Vzz; Au3's d orbitals hold 9.75 electrons, and dxy + dx²−y² − (dxz + dyz)/2 − dz² is −0.03, with z along the axis of Vzz. These counts move charge from anions to cations, so they compare only between sites with like neighbours, and to about 0.03 electron. A positive imbalance makes Vzz more positive, but uneven p orbitals, which aren't counted, often outweigh it.", "The gradient at Au1, Au2 and Au3 is less sure than the known error says. Those of linear gold(I) were 11 to 38% too small, and those of square-planar gold(III) up to 1.9 mm/s off, most of all where the measured one is near zero.", "At Zn1, Zn2, Zn3 and Al, a coarser mesh of k-points may change the gradient by up to a quarter, or by 0.04 × 10²¹ V/m² where it is small.", "Where the asymmetry is near 1, Vzz's sign and axis say little."]}, "run_times": {"this_property": ["r²SCAN single point with electric field gradients (11 atoms, 1,120 k-points): 42 s on 16 vCPUs (Intel Xeon).", "r²SCAN single point with electric field gradients on a coarser k-mesh as a check (11 atoms, 540 k-points): 71 s on 4 vCPUs (Intel Xeon).", "r²SCAN single point (11 atoms, 540 k-points): 60 s on 16 vCPUs (Intel Xeon).", "Together these used 32 vCPU-minutes."]}}